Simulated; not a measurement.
{"formula": "Li3Zn2SbO6", "space_group": "C2/m", "property": "point defect", "of": {"defect": "Zn vacancy"}, "method": {"name": "HSE06 supercell at one k-point, with the atoms held where r²SCAN left them after a search in PBEsol, and corrected for its size", "program": "VASP 6.6.1, with our DFT code for the band gap and the permittivities, and pydefect 0.10.1 for the correction", "known_error": "This sort of defect wasn't checked systematically, but donors' levels deeper than 0.1 eV were 0.3 eV from measured ones on average, and anion vacancies' 0.5 eV; it binds localised holes less deeply than our study in r²SCAN, by up to 2 eV in the widest gaps."}, "notes": ["Charges from +2 to −2 were calculated, in a supercell of 96 atoms whose images lie 10.4 Å apart. There, at one mean-value k-point, away from Γ, VASP relaxed 34 defect structures with PBEsol, and then, with r²SCAN, the best at each charge that the defect held. A relaxation stops, often at its first step in the second functional, once it is predicted to gain under 4 meV more in the first or 8 meV in the second, and that gain is counted. One that runs out of steps may have up to 50 meV left. The size correction (after Kumagai and Oba) uses a static permittivity of 14 to 25 by axis.", "At a charge of 0 or above, the vacancy's holes can bond the anions around it in many ways. So further starting structures brought those anions together, or moved one towards the empty site. The most promising new structures, if any, were also relaxed in r²SCAN, and count where it finds them clearly lower. A still lower one isn't ruled out.", "Only the nearest neighbours are listed, so longer bonds may be left out.", "The remaining notes are on the crystal's structure and ground state.", "The gap in r²SCAN is typically 20 to 30% too narrow, by our tests."], "caution": "Some of these results are doubtful; see the notes after them.", "structure": {"cell": {"a": 5.246, "b": 9.035, "c": 5.181, "beta": 110.21}, "sites": [["Li", "2a", 0, 0, 0], ["Li", "4g", 0, 0.329, 0], ["Zn", "4h", 0, 0.1664, 0.5], ["Sb", "2d", 0, 0.5, 0.5], ["O", "4i", 0.263, 0, 0.7284], ["O", "8j", 0.235, 0.3425, 0.7356]], "relaxed_in": "r²SCAN", "starting_structure": "a calculated one from the Materials Project"}, "values": {"host_band_gap_eV": 4.55, "stable_charges": [2, -2], "further_charges_may_be_stable": true, "transition_levels": [{"charges": "+2/-2", "above_valence_band_eV": 0.8, "below_conduction_band_eV": 3.75}]}, "ground_state": {"method": "r²SCAN", "program": "our DFT code", "energy_above_hull_meV_per_atom": 13, "magnetic_order": "none"}, "notes_on_the_results": {"notes": ["VASP then ran HSE06 on five of the defect's structures and on the perfect cell, with the atoms held. Those are the states that were stable in r²SCAN or might become so, and the hybrid hasn't tested any other charge. The valence-band top is the perfect cell's highest level, moved by r²SCAN's step from its k-point to the true top, and the gap of 4.5 eV is HSE06's by our DFT code. These values leave out spin–orbit coupling, which hardly changes the ground state's gap.", "As the Fermi level rises through the gap, the defect's charge goes from +2 to −2. (+2/−2) lies 0.80 eV above the valence-band top and 3.75 eV below the conduction-band bottom. It takes more than one electron at once, but there the charge +1 lies 0.05 eV higher, 0 lies 0.10 eV higher and −1 lies 0.02 eV higher, so near that a negative U isn't shown.", "Counting from the valence-band top, the study from r²SCAN's energies, in the same gap, has (+2/−1) unsettled at 0.60 eV; (−1/−2) at 1.28 eV. That study's energy at a charge of −1 isn't plain r²SCAN's, whose self-interaction tends to spread a carrier. The trapped hole's energy is taken from its orbital, as calculated in the same structure without that carrier.", "At a charge of −2, its 6 nearest O (at first 2.11 to 2.14 Å away) move about 0.15 Å outwards. At a charge of +2, one O atom nearby moves 1.9 Å, into the empty site, and then has 2 O at 1.44 to 1.51 Å.", "At a charge of +2, HSE06 leaves a force of 1.0 eV/Å, net of any in the perfect cell, on an atom, so that state might gain up to some tenths of an eV by relaxing. With self-interaction taken out, the study in r²SCAN traps a hole 1.28 eV from the valence-band top, at a charge of −1. Methods can differ by half an eV or more on such a carrier, even on one structure.", "The study in r²SCAN has these doubts, which the hybrid hasn't tested. With the Fermi level at the valence-band top, Sb on Zn's site and a distant vacancy of Sb together cost 1.5 eV less, so there this vacancy may turn into such a pair. With the Fermi level at the conduction-band bottom, Li on Zn's site and a distant vacancy of Li together cost 0.5 eV less, so there this vacancy may turn into such a pair.", "HSE06 often makes so wide a gap too narrow, by a few tenths of an eV or, in the widest, by over 2 eV, so levels may lie further from one edge or both than is given, and one just inside the true gap may be missed."]}, "run_times": {"this_property": ["Our DFT code, r²SCAN single point (12 atoms, 100 k-points): 9 s on 4 vCPUs (AMD EPYC).", "Our DFT code, HSE06 single point with band energies (12 atoms, 40 k-points, bands at 2 k-points): 23 s on 16 vCPUs (AMD EPYC).", "Our DFT code, r²SCAN single point with band energies (12 atoms, 180 k-points, bands at 4 k-points): 12 s on 4 vCPUs (AMD EPYC).", "Our DFT code, r²SCAN DFPT Γ-point phonons, permittivity and Born charges with their ground state (12 atoms, 100 k-points, further k-points of its own for the field's response): 21 s on 16 vCPUs (AMD EPYC).", "pydefect, finite-size charge corrections, 35 runs: 2 to 4 s each on 4 vCPUs, summing to 86 s.", "Its runs, timed or not, include those on the perfect crystal, and the semilocal search for the defect's structures."]}}